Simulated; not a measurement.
{"formula": "Cs3KMg2I8", "space_group": "P-3m1", "property": "electric field gradients and quadrupole couplings", "method": {"name": "r²SCAN+rVV10", "program": "dft", "known_error": "In our tests on 74 crystals, 83 quadrupole couplings of various elements lay typically 10% from the measured ones, and within 25% four times in five, though small ones can be far off."}, "notes": ["The gradients are for atoms at rest. Vzz is the tensor's principal value of largest size. A coupling is the size of eQVzz/h, for the isotope's tabulated quadrupole moment Q (Stone, IAEA, INDC(NDS)-0833, 2021). A site's number counts its element's sites in the structure's order.", "Spin–orbit coupling is left out, which can move the gradients at and beside I. In our tests it moved some heavy elements' by next to nothing, and Bi's in Bi₂Se₃ by over half.", "The remaining notes are on the crystal's structure and ground state.", "The gap of a halide in r²SCAN+rVV10 is typically 25 to 35% too narrow, by our tests.", "With spin–orbit coupling a gap in r²SCAN+rVV10 is usually too narrow, so it needn't be nearer the real one than the gap without."], "structure": {"cell": {"a": 8.516, "c": 10.792}, "sites": [["Cs", "1a", 0, 0, 0], ["Cs", "2d", "1/3", "2/3", 0.3972], ["K", "1b", 0, 0, 0.5], ["Mg", "2d", "1/3", "2/3", 0.8121], ["I", "2d", "1/3", "2/3", 0.0577], ["I", "6i", 0.1674, 0.8326, 0.7024]], "relaxed_in": "r²SCAN+rVV10", "starting_structure": "a calculated one from the Alexandria database"}, "values": {"sites": {"Cs1": {"Vzz_1e21_V_per_m2": -3.82, "asymmetry": 0.0, "isotope": "133Cs", "quadrupole_coupling_size_MHz": 0.316, "highest_NQR_line_MHz": 0.068}, "Cs2": {"Vzz_1e21_V_per_m2": -4.6, "asymmetry": 0.0, "isotope": "133Cs", "quadrupole_coupling_size_MHz": 0.381, "highest_NQR_line_MHz": 0.082}, "K": {"Vzz_1e21_V_per_m2": -0.73, "asymmetry": 0.0, "isotope": "39K", "quadrupole_coupling_size_MHz": 1.06, "highest_NQR_line_MHz": 0.532}, "Mg": {"Vzz_1e21_V_per_m2": -1.0, "asymmetry": 0.0, "isotope": "25Mg", "quadrupole_coupling_size_MHz": 4.79, "highest_NQR_line_MHz": 1.44}, "I1": {"Vzz_1e21_V_per_m2": 22.5, "asymmetry": 0.0, "Vzz_axis": "along c (towards a neighbouring Mg)", "isotope": "127I", "quadrupole_coupling_size_MHz": 375, "highest_NQR_line_MHz": 112}, "I2": {"Vzz_1e21_V_per_m2": 15.3, "asymmetry": 0.21, "Vzz_axis": "towards a neighbouring Mg", "isotope": "127I", "quadrupole_coupling_size_MHz": 254, "highest_NQR_line_MHz": 75.5}}}, "ground_state": {"method": "r²SCAN+rVV10", "program": "dft", "energy_above_hull_meV_per_atom": 61, "magnetic_order": "none"}, "notes_on_the_results": {"notes": ["By Löwdin's projections, I1's p orbital along the axis of Vzz holds 1.77 electrons, and the two across it 1.93 each on average; I2's p orbital along the axis of Vzz holds 1.83 electrons, and the two across it 1.89 each on average. These counts move charge from anions to cations, so they compare only between sites with like neighbours, and to about 0.03 electron. In our tests an imbalance of under 0.2 electron followed the gradient poorly."]}, "run_times": {"this_property": ["r²SCAN+rVV10 single point with electric field gradients (14 atoms, 72 k-points): 65 s on 4 vCPUs (Intel Xeon).", "r²SCAN+rVV10 single point (14 atoms, 72 k-points): 38 s on 4 vCPUs (AMD EPYC).", "Together these used 6.9 vCPU-minutes."]}}